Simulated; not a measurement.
{"formula": "Mg2Pd6Ag", "space_group": "P4_2/mnm", "property": "orbital make-up of the electronic states", "method": {"name": "r²SCAN, with Löwdin's projections of the states", "program": "our DFT code", "known_error": "In our tests on 61 crystals, our DFT code and VASP agreed within 0.05 eV on a centre and 1 point on a share nine times in ten, but another choice of orbitals often changes a share by 10 to 60% of itself, and typically moves a centre by 0.1 eV, or by 0.3 for an early metal's d and 0.7 for a metal's p."}, "notes": ["Our DFT code projects the states on free atoms' orbitals, made orthogonal by Löwdin's method, and our own script averages over energy, so counts and shares are approximate.", "A shell's centre is the mean energy of the middle 80% of its filled states, over all its element's atoms, and its marks are the means around their 10% and 90% points. Its count includes its share of the bonds, so a formally empty shell has one too.", "Energies are from the Fermi level, and states are counted down to −12 eV. A shell may have gaps between its marks, so its centre is a mean and needn't be a level. Weight in a distant band can pull a mark far out, and the centre too.", "Densities of states are of both spins, and are converged to about 5%, except beside narrow peaks and in dips. Those at the Fermi level are averaged over about 0.1 eV, so beside a steep edge they take in its tail.", "The rest of the states lies in shells that aren't named, such as most elements' outer s, or in no orbital, as between the atoms. Most metals' empty p shells aren't projected on, so their neighbours' counts and shares take in part of that weight."], "values": {"filled_shells": {"Pd 4d": {"electrons_per_atom": 9.5, "centre_eV": -2.4, "lower_mark_eV": -4.3, "upper_mark_eV": -0.7}, "Ag 4d": {"electrons_per_atom": 9.8, "centre_eV": -4.7, "lower_mark_eV": -5.4, "upper_mark_eV": -2.4}}, "states_at_the_fermi_level_per_eV_per_atom": 0.38, "mean_states_per_eV_per_atom_in_ranges_from_the_fermi_level": {"−1.5 to 0 eV": 1.36, "−0.3 to 0 eV": 0.53, "0 to 0.3 eV": 0.24, "0 to 1.5 eV": 0.29}, "shares_at_the_fermi_level_percent": {"Pd 4d": 75, "Ag 4d": 1, "the rest": 24}, "states_at_the_fermi_level_per_eV_per_atom_of_its_element": {"Pd 4d": 0.43, "Ag 4d": 0.04}}, "structure": {"cell": {"a": 8.303, "c": 4.031}, "sites": [["Mg", "4f", 0.3239, 0.3239, 0], ["Pd", "4g", 0.3389, 0.6611, 0], ["Pd", "8i", 0.0043, 0.6652, 0], ["Ag", "2a", 0, 0, 0]], "relaxed_in": "r²SCAN", "starting_structure": "a calculated one from the Alexandria database"}, "ground_state": {"method": "r²SCAN", "program": "our DFT code", "energy_above_hull_meV_per_atom": 12, "magnetic_order": "none"}, "notes_on_the_results": {"notes": ["Within 1.5 eV of the Fermi level the density of states, per eV and atom and averaged over about 0.1 eV, is highest (1.95) at −1.10 eV. Within 1.5 eV of the Fermi level it is lowest (0.23) at +0.15 eV."]}, "run_times": {"this_property": ["Our DFT code, r²SCAN single point with density of states (18 atoms, 225 k-points, 1,024-point k-mesh for the density of states): 48 s on 16 vCPUs (Intel Xeon)."]}}